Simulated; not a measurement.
{"formula": "K2CdHfSe4", "space_group": "P2/m", "property": "spin–orbit splittings at the band edges", "method": {"name": "r²SCAN with spin–orbit coupling", "program": "dft", "known_error": "In our tests on 11 semiconductors with no atom heavier than tellurium, r²SCAN's split-off energies were typically 5% under the measured ones (in Carrier and Wei, arXiv:cond-mat/0403409), while its gaps are usually too narrow, and its spin splittings have had only one test against measurement (Sakano et al., arXiv:1205.3005)."}, "notes": ["The bands, and so the gap, were made self-consistent with spin–orbit coupling, with no atom moved.", "The crystal has an inversion, which with time reversal keeps every level twofold, so no band's spins are split.", "Coordinates of k are in the reciprocal axes of the conventional cell."], "caution": "The crystal's structure or ground state is in some doubt; see the notes after the results.", "structure": {"cell": {"a": 7.129, "b": 3.984, "c": 7.851, "beta": 108.02}, "sites": [["K", "1a", 0, 0, 0], ["K", "1e", 0.5, 0.5, 0], ["Cd", "1f", 0, 0.5, 0.5], ["Hf", "1g", 0.5, 0, 0.5], ["Se", "2m", 0.2463, 0, 0.6936], ["Se", "2n", 0.2861, 0.5, 0.2962]], "relaxed_in": "r²SCAN+rVV10", "starting_structure": "a calculated one from the Alexandria database"}, "values": {"r²SCAN_gap_without_the_coupling_eV": 1.02, "r²SCAN_gap_with_the_coupling_eV": 1.01, "valence_top_at": "zone-boundary point k = (0.5, 0, 0)", "conduction_bottom_at": "Γ", "valence_spin_splitting_meV": 0, "valence_spin_splitting_coefficient_α_eV_Å": 0, "conduction_spin_splitting_meV": 0, "conduction_spin_splitting_coefficient_α_eV_Å": 0}, "ground_state": {"method": "r²SCAN+rVV10", "program": "dft", "energy_above_hull_meV_per_atom": 17, "magnetic_order": "none"}, "notes_on_the_results": {"notes": ["Without the coupling, neither edge is a threefold level that lies clear of the other bands, so no split-off energy is given.", "The remaining notes are on the crystal's structure and ground state.", "At its size, the gap in r²SCAN+rVV10 is typically 20 to 40% too narrow, by our tests, and can be under half the real one."]}, "run_times": {"this_property": ["r²SCAN single point, 2 runs (8 atoms): 10 s (48 k-points) and 21 s (180 k-points) on 4 vCPUs (Intel Xeon).", "r²SCAN single point with band energies, 3 runs (8 atoms, 48 k-points): from 11 s (bands at 10 k-points) to 22 s (bands at 117 k-points) on 4 vCPUs (Intel Xeon), summing to 51 s.", "r²SCAN+SOC single point with band energies (8 atoms, 48 k-points, with a search for the band edges over many further k-points): 10 s on 16 vCPUs (Intel Xeon).", "Together these used 8.1 vCPU-minutes."]}}